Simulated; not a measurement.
{"formula": "La2ZnTiO6", "space_group": "P2_1/c", "property": "band gap", "method": {"name": "HSE06, without phonons or spin–orbit coupling, but for the values that name the coupling", "program": "dft", "known_error": "In our tests on 35 oxides of early transition metals to which it gave over 4 eV, HSE06's gap was always wider than the measured one, mostly an edge of absorption, by 1.0 eV on average."}, "notes": ["Coordinates of k are in the reciprocal axes of the conventional cell."], "structure": {"cell": {"a": 5.567, "b": 5.631, "c": 9.649, "beta": 125.18}, "sites": [["La", "4e", 0.2571, 0.0391, 0.7492], ["Zn", "2a", 0, 0, 0], ["Ti", "2d", 0.5, 0, 0.5], ["O", "4e", 0.1774, 0.0205, 0.2587], ["O", "4e", 0.2622, 0.7019, 0.042], ["O", "4e", 0.3435, 0.2189, 0.0444]], "relaxed_in": "r²SCAN", "starting_structure": "a measured one from the Crystallography Open Database"}, "values": {"band_gap_eV": 4.69, "gap_type": "direct", "valence_top_at": "zone-boundary point k = (0.5, 0, 0)", "conduction_bottom_at": "zone-boundary point k = (0.5, 0, 0)", "least_direct_gap_eV": 4.69, "band_gap_with_spin_orbit_eV": 4.69}, "measured": ["Measured: band gap 3.9 eV (powder, diffuse reflectance)."], "ground_state": {"method": "r²SCAN", "program": "dft", "energy_above_hull_meV_per_atom": 0, "band_gap_eV": 3.36, "magnetic_order": "none"}, "notes_on_the_results": {"notes": ["Spin–orbit coupling doesn't change the gap in r²SCAN on this structure, and so is taken not to change HSE06's."]}, "run_times": {"this_property": ["HSE06 single point with band energies (20 atoms, 24 k-points, bands at 5 k-points): 2.8 min on 16 vCPUs (AMD EPYC).", "r²SCAN+SOC single point with band energies (20 atoms, 36 k-points, with a search for the band edges): 11 min on 16 vCPUs (AMD EPYC).", "Together these used 3.8 vCPU-hours.", "Of these, the runs added for a study of the band edges with spin–orbit coupling used 3.0 vCPU-hours."]}}